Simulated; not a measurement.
{"formula": "KGdP2O7·2H2O", "space_group": "P2_1/c", "property": "refractive index and optical absorption", "method": {"name": "r²SCAN by independent particles, moved to HSE06's gap, without excitons, local fields, phonons or spin–orbit coupling", "program": "dft", "known_error": "We have no test on magnets, and in our tests on 54 other crystals with direct gaps over 1.2 eV, it missed the refractive index measured below the gap by 3% on average."}, "notes": ["In a magnet one shift for all transitions is crude, and those within an ion's own shell, which colour many such crystals, are missing. r²SCAN misplaces the f levels of Gd, so the transitions from or to them are unreliable.", "The onsets share the error of HSE06's gap. In our tests on 19 crystals other than halides to which it gave over 6 eV, HSE06 missed the measured gap, mostly an edge of absorption, by 0.65 eV on average, and was usually too narrow.", "Coordinates of k are in the reciprocal axes of the conventional cell.", "The remaining notes are on the crystal's structure and ground state.", "The gap in r²SCAN is typically 20 to 30% too narrow, by our tests.", "r²SCAN can choose the wrong magnetic order, or give one to a crystal that really has none."], "caution": "The crystal's structure or ground state is in some doubt; see the notes after the results.", "structure": {"cell": {"a": 7.76, "b": 10.511, "c": 10.23, "beta": 93}, "sites": [["K", "4e", 0.2485, 0.2213, 0.3485], ["Gd", "4e", 0.2482, 0.6187, 0.1685], ["H", "4e", 0.0366, 0.1918, 0.0422], ["H", "4e", 0.0778, 0.0776, 0.1321], ["H", "4e", 0.2089, 0.4923, 0.456], ["H", "4e", 0.3436, 0.605, 0.4576], ["P", "4e", 0.1082, 0.6044, 0.8331], ["P", "4e", 0.4686, 0.654, 0.8765], ["O", "4e", -0.011, 0.5142, 0.2121], ["O", "4e", 0.0854, 0.7121, 0.735], ["O", "4e", 0.075, 0.646, 0.9719], ["O", "4e", 0.1223, 0.1251, 0.0589], ["O", "4e", 0.2741, 0.5495, 0.4009], ["O", "4e", 0.3091, 0.5587, 0.8339], ["O", "4e", 0.3691, 0.076, 0.635], ["O", "4e", 0.4394, 0.6955, 0.016], ["O", "4e", 0.4586, 0.7354, 0.2816]], "relaxed_in": "r²SCAN", "starting_structure": "a calculated one from the Materials Project"}, "values": {"refractive_index_at_long_wavelengths": 1.55, "electronic_permittivity": 2.4, "refractive_index_at_589_nm": 1.56, "refractive_index_at_589_nm_by_polarisation": {"at 35° from a": 1.55, "at 32° from c": 1.56, "along b": 1.56}, "birefringence_at_long_wavelengths": 0.016, "birefringence_at_589_nm": 0.016, "abbe_number": 81, "onset_of_direct_absorption_at_1_per_μm_eV": 6.87, "onset_above_band_gap_eV": 0.04, "onset_of_direct_absorption_at_10_per_μm_eV": 8.55, "direct_absorption_at_589_nm_per_μm": 0, "efficiency_of_an_ideal_solar_cell_0.5_μm_thick_by_direct_absorption_percent": 0.0}, "ground_state": {"method": "r²SCAN", "program": "dft", "energy_above_hull_meV_per_atom": 21, "magnetic_order": "ferromagnetic", "kind_of_order_is_decided_in_this_method": false}, "notes_on_the_results": {"notes": ["Every transition is moved up by 1.72 eV, which makes the least direct gap 6.83 eV, as in HSE06. That is also its band gap.", "The transition across r²SCAN's least direct gap, at the zone-boundary point k = (0.5, 0, 0), is weak: its Kane energy 2|p|²/m is 0.02 eV, as a mean over polarisations. That is summed over the 8 transitions within about 0.03 eV of the lowest. The first transition at that point whose mean Kane energy is 1 eV or more lies 1.77 eV higher.", "The polarisations' onsets lie close together: their spread, from where one reaches 1 per μm to where all do, is 0.05 eV.", "Up to 14 eV, the mean ε₂, smoothed by 0.1 eV, has peaks of 0.66 at 8.7 eV and 2.6 at 11.5 eV.", "The remaining notes are on the crystal's structure and ground state.", "Learned potentials relaxed some other structures of this formula and put them higher, and DFT didn't calculate them, so one may still be lower.", "The magnetic order is undecided, since the lowest states are too close to rank with confidence."]}, "run_times": {"this_property": ["HSE06 single point with band energies (68 atoms, 8 k-points, bands at 4 k-points, spin-polarised): 2.4 min on 32 vCPUs (Intel Xeon).", "r²SCAN single point with independent-particle optics (68 atoms, 54 k-points, 438 bands, k·p interpolation between the k-points, spin-polarised): 4.3 min on 16 vCPUs (Intel Xeon).", "r²SCAN single point with independent-particle optics (68 atoms, 54 k-points, 1 k-point for the optics, 168 empty bands, spin-polarised): 6.5 min on 16 vCPUs (Intel Xeon).", "Together these used 4.2 vCPU-hours."]}}